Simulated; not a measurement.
{"formula": "K3Nd2SmSe6", "space_group": "C2/m", "property": "refractive index and optical absorption", "method": {"name": "r²SCAN+rVV10 by independent particles, moved to HSE06's gap, without excitons, local fields, phonons or spin–orbit coupling", "program": "our DFT code", "known_error": "We have no test with 4f electrons held in the core, and in our tests on 54 other crystals with direct gaps over 1.2 eV, it missed the refractive index measured below the gap by 3% on average."}, "notes": ["The 4f electrons of Nd and Sm are held in the core, so every transition from or to them is missing, and the real crystal can absorb light below these onsets.", "The onsets share the error of HSE06's gap. In our tests on six semiconductors with 4f electrons in the core, HSE06's gap was narrower than the measured one, mostly an edge of absorption, by 0.35 eV on average and by up to 0.6.", "Coordinates of k are in the reciprocal axes of the conventional cell.", "The remaining notes are on the crystal's structure and ground state.", "Nd and Sm are calculated as trivalent, with their 4f electrons held in the core, so those moments and levels are left out. Their PAW files are pslibrary's, regenerated with an added f projector that was set by agreement with VASP.", "Sm's empty 4f level may really lie below the conduction band, and narrow the gap.", "The gap in r²SCAN+rVV10 is usually too narrow, unless a real 4f level lies inside it."], "values": {"refractive_index_at_long_wavelengths": 2.29, "electronic_permittivity": 5.26, "refractive_index_at_589_nm": 2.45, "refractive_index_at_589_nm_by_polarisation": {"perpendicular to the ab plane": 2.32, "along b": 2.52, "along a": 2.52}, "birefringence_at_long_wavelengths": 0.138, "birefringence_at_589_nm": 0.193, "abbe_number": 9.7, "onset_of_direct_absorption_at_1_per_μm_eV": 3.25, "onset_above_band_gap_eV": 0.62, "onset_of_direct_absorption_at_10_per_μm_eV": 3.37, "direct_absorption_at_589_nm_per_μm": 0, "efficiency_of_an_ideal_solar_cell_0.5_μm_thick_by_direct_absorption_percent": 2.0}, "structure": {"cell": {"a": 7.436, "b": 12.878, "c": 7.963, "beta": 108.14}, "sites": [["K", "2a", 0, 0, 0], ["K", "4g", 0, 0.3327, 0], ["Nd", "4h", 0, 0.1666, 0.5], ["Sm", "2d", 0, 0.5, 0.5], ["Se", "4i", 0.2412, 0, 0.7137], ["Se", "8j", 0.2363, 0.3349, 0.7135]], "relaxed_in": "r²SCAN+rVV10", "starting_structure": "a calculated one from the Alexandria database"}, "ground_state": {"method": "r²SCAN+rVV10", "program": "our DFT code", "energy_above_hull_meV_per_atom": 0, "magnetic_order_without_4f_moments": "none"}, "notes_on_the_results": {"notes": ["Every transition is moved up by 0.50 eV, which makes the least direct gap 3.07 eV, as in HSE06. The band gap in HSE06 is 2.63 eV, and without phonons nothing is absorbed between the two.", "The transition across r²SCAN+rVV10's least direct gap, at a point near k = (0, 0.84, 0), is forbidden or nearly so: its Kane energy 2|p|²/m is under 0.01 eV. The first transition at that point whose mean Kane energy is 1 eV or more lies 0.36 eV higher.", "Some polarisation reaches 1 per μm at 3.25 eV, and at 3.33 eV all of them do, a spread of 0.09 eV. The first polarisation lies along a and the last perpendicular to the ab plane, 89° apart.", "Up to 10 eV, the mean ε₂, smoothed by 0.1 eV, has peaks of 8.7 at 3.9 eV, 9.0 at 6.7 eV and 7.9 at 7.4 eV.", "Sunlight (AM1.5G) offers 4.7 mA/cm² above the band gap of 2.63 eV, of which a film 500 nm thick on a mirror, with no reflection at its front, absorbs 1.0 by direct transitions. With only the radiative loss of a perfect absorber with that gap, a film's efficiency would be 2.0%. With so indirect a gap a real film also absorbs with a phonon's help, as silicon does, and could be far more efficient."]}, "run_times": {"this_property": ["Our DFT code, HSE06 single point with band energies (12 atoms, 3×3×3 k-mesh, bands at 7 k-points): 4.1 min on 16 vCPUs (Intel Xeon).", "Our DFT code, r²SCAN+rVV10 single point with independent-particle optics (12 atoms, 48 k-points, 157 bands, k·p interpolation between the k-points): 2.7 min on 4 vCPUs (Intel Xeon).", "Our DFT code, r²SCAN+rVV10 single point with independent-particle optics (12 atoms, 48 k-points, 1 k-point for the optics, 42 empty bands): 64 s on 4 vCPUs (Intel Xeon).", "Together these used 80 vCPU-minutes."]}}